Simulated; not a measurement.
{"formula": "YAgAu2Ga2", "space_group": "P-3m1", "property": "plasma frequency and Fermi velocity", "method": {"name": "r²SCAN", "program": "The DFT code and BoltzTraP2 26.3.1", "known_error": "In our tests on 28 metals, its plasma frequencies missed the measured ones by 13% in the median and were mostly too high, most of all in the magnets Fe and FeSn, at 1.7 and 2.6 times the measured."}, "notes": ["BoltzTraP2 interpolated the bands from 572 irreducible k-points. The sums over the Fermi surface are at 300 K, without spin–orbit coupling. The plasma frequency is Drude's, unscreened. All electrons are taken to have one mean free path λ, which isn't calculated. Correlations that make electrons heavier are left out."], "structure": {"cell": {"a": 4.442, "c": 6.693}, "sites": [["Y", "1a", 0, 0, 0], ["Ag", "1b", 0, 0, 0.5], ["Au", "2d", "1/3", "2/3", 0.2686], ["Ga", "2d", "1/3", "2/3", 0.7084]], "relaxed_in": "r²SCAN", "starting_structure": "a calculated one from the Alexandria database"}, "values": {"plasma_frequency_eV": 5.88, "rms_fermi_velocity_1e5_m_per_s": 7.59, "resistivity_times_mean_free_path_1e-16_ohm_m2": 11.4, "lowest_plasma_frequency_eV": 5.32, "highest_plasma_frequency_eV": 6.15, "resistivity_times_mean_free_path_along_best_axis_1e-16_ohm_m2": 10.9, "resistivity_times_mean_free_path_along_worst_axis_1e-16_ohm_m2": 12.6}, "ground_state": {"method": "r²SCAN", "program": "dft", "energy_above_hull_meV_per_atom": 23, "magnetic_order": "none"}, "notes_on_the_results": {"notes": ["The plasma frequency is 6.15 eV in the ab plane and 5.32 along c, with a root mean square of 5.88. On their own k-mesh, these sums have 0.44 states per eV and atom at the Fermi level.", "The resistivity times λ is 10.9 × 10⁻¹⁶ Ω m² in the ab plane and 12.6 along c, with a harmonic mean of 11.4."]}, "run_times": {"this_property": ["r²SCAN single point with band energies, 2 runs (6 atoms, 450 k-points): 14 s (bands at 82 k-points) and 23 s (bands at 238 k-points) on 4 vCPUs (AMD EPYC).", "r²SCAN single point with band energies, 3 runs (6 atoms, 450 k-points): from 9 s (bands at 320 k-points) to 13 s (bands at 572 k-points) on 16 vCPUs (AMD EPYC), summing to 32 s.", "BoltzTraP2, band interpolation and Boltzmann transport, 3 runs (6 atoms): from 14 s (6 bands, 238 irreducible k-points) to 17 s (6 bands, 572 irreducible k-points) on 4 vCPUs (AMD EPYC), summing to 46 s.", "Together these used 14 vCPU-minutes."]}}